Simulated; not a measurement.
{"formula": "Cd3SnS2F6", "space_group": "C2/m", "property": "refractive index and optical absorption", "method": {"name": "r²SCAN by independent particles, moved to HSE06's gap, without excitons, local fields, phonons or spin–orbit coupling", "program": "dft", "known_error": "In our tests on 54 crystals with direct gaps over 1.2 eV, it missed the refractive index measured below the gap by 3% on average, while Abbe numbers were about a quarter too high, and absorption near the edge was often only half the measured."}, "notes": ["The onsets share the error of HSE06's gap. In our tests on 150 semiconductors to which it gave 1 to 4 eV, HSE06 missed the measured gap by 0.3 eV on average, and was up to about 1 eV too narrow in ionic ones.", "The remaining notes are on the crystal's structure and ground state.", "The gap of a halide in r²SCAN is typically 25 to 35% too narrow, by our tests."], "values": {"refractive_index_at_long_wavelengths": 1.9, "electronic_permittivity": 3.6, "refractive_index_at_589_nm": 1.96, "refractive_index_at_589_nm_by_polarisation": {"at 41° from c": 1.87, "along b": 1.96, "at 45° from a": 2.03}, "birefringence_at_long_wavelengths": 0.147, "birefringence_at_589_nm": 0.157, "abbe_number": 20, "onset_of_direct_absorption_at_1_per_μm_eV": 3.32, "onset_above_band_gap_eV": 0.31, "onset_of_direct_absorption_at_10_per_μm_eV": 4.55, "direct_absorption_at_589_nm_per_μm": 0, "efficiency_of_an_ideal_solar_cell_0.5_μm_thick_by_direct_absorption_percent": 2.0}, "structure": {"cell": {"a": 12.899, "b": 7.002, "c": 4.55, "beta": 93.32}, "sites": [["Cd", "2a", 0, 0, 0], ["Cd", "4f", 0.25, 0.25, 0.5], ["Sn", "2d", 0, 0.5, 0.5], ["S", "4i", 0.1848, 0, 0.1677], ["F", "4i", 0.371, 0, 0.7135], ["F", "8j", 0.0646, 0.2919, 0.7418]], "relaxed_in": "r²SCAN", "starting_structure": "a calculated one from the Alexandria database"}, "ground_state": {"method": "r²SCAN", "program": "dft", "energy_above_hull_meV_per_atom": 53, "magnetic_order": "none"}, "notes_on_the_results": {"notes": ["Every transition is moved up by 0.70 eV, which makes the least direct gap 3.02 eV, as in HSE06. That is also its band gap.", "The transition across r²SCAN's least direct gap, at Γ, is forbidden or nearly so: its Kane energy 2|p|²/m is under 0.01 eV. The first transition at that point whose mean Kane energy is 1 eV or more lies 0.25 eV higher.", "Some polarisation reaches 1 per μm at 3.28 eV, and at 3.89 eV all of them do, a spread of 0.61 eV. The first polarisation lies at 30° from c and the last along b, 90° apart.", "Up to 10 eV, the mean ε₂, smoothed by 0.1 eV, has peaks of 5.2 at 6.4 eV and 5.1 at 6.9 eV.", "Sunlight (AM1.5G) offers 1.8 mA/cm² above the band gap of 3.02 eV, of which a film 500 nm thick on a mirror, with no reflection at its front, absorbs 0.8. With only the radiative loss of a perfect absorber with that gap, a film's efficiency would be 2.0%."]}, "run_times": {"this_property": ["HSE06 single point with band energies (12 atoms, 48 k-points, bands at 4 k-points): 14 s on 16 vCPUs (AMD EPYC).", "r²SCAN single point with independent-particle optics (12 atoms, 90 k-points, 106 bands, k·p interpolation between the k-points): 25 s on 4 vCPUs (AMD EPYC).", "r²SCAN single point with independent-particle optics (12 atoms, 90 k-points, 1 k-point for the optics, 19 empty bands): 10 s on 4 vCPUs (AMD EPYC).", "Together these used 6.1 vCPU-minutes."]}}